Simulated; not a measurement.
{"formula": "KBaIrH6", "space_group": "F-43m", "property": "orbital make-up of the electronic states", "method": {"name": "r²SCAN, with Löwdin's projections of the states", "program": "our DFT code", "known_error": "In our tests on 61 crystals, our DFT code and VASP agreed within 0.05 eV on a centre and 1 point on a share nine times in ten, but another choice of orbitals often changes a share by 10 to 60% of itself, and typically moves a centre by 0.1 eV, or by 0.3 for an early metal's d and 0.7 for a metal's p."}, "notes": ["Our DFT code projects the states on free atoms' orbitals, made orthogonal by Löwdin's method, and our own script averages over energy, so counts and shares are approximate.", "A shell's centre is the mean energy of the middle 80% of its filled states, over all its element's atoms, and its marks are the means around their 10% and 90% points. Its count includes its share of the bonds, so a formally empty shell has one too.", "Energies are from the valence-band top, and states are counted down to −12 eV, or −17 for K 3p and Ba 5p. A shell may have gaps between its marks, so its centre is a mean and needn't be a level. Weight in a distant band can pull a mark far out, and the centre too.", "The shares of the highest filled and the lowest empty state are means over any states that are degenerate with them. Those within 0.3 eV can differ, since a flatter band nearby can outweigh that state.", "The rest of the states lies in shells that aren't named, such as most elements' outer s, or in no orbital, as between the atoms. Most metals' empty p shells aren't projected on, so their neighbours' counts and shares take in part of that weight.", "The empty d shell of Ba is projected on for the shares, and not for the counts.", "The d shell of Ba is wide enough to take in part of the neighbours' states, so its weight in the filled states can be too high.", "These states are calculated without spin–orbit coupling, which would split Ba 5p and Ir 5d.", "The remaining notes are on the crystal's structure and ground state.", "The gap in r²SCAN is typically 20 to 30% too narrow, by our tests.", "With spin–orbit coupling a gap in r²SCAN is usually too narrow, so it needn't be nearer the real one than the gap without."], "structure": {"cell": {"a": 8.016}, "sites": [["K", "4a", 0, 0, 0], ["Ba", "4b", 0.5, 0.5, 0.5], ["Ir", "4c", 0.25, 0.25, 0.25], ["H", "24g", 0.0408, 0.25, 0.25]], "relaxed_in": "r²SCAN", "starting_structure": "a calculated one, made by putting other elements into a structure from the Materials Project or the Crystallography Open Database and relaxing it with the learned potential PET-OMat"}, "values": {"filled_shells": {"K 3p": {"electrons_per_atom": 6.0, "centre_eV": -12.26, "lower_mark_eV": -12.3, "upper_mark_eV": -12.1}, "Ba 5p": {"electrons_per_atom": 6.0, "centre_eV": -11.43, "lower_mark_eV": -11.5, "upper_mark_eV": -11.0}, "Ir 5d": {"electrons_per_atom": 8.1, "centre_eV": -1.02, "lower_mark_eV": -3.9, "upper_mark_eV": 0.0}, "H 1s": {"electrons_per_atom": 1.3, "centre_eV": -2.12, "lower_mark_eV": -4.8, "upper_mark_eV": -0.9}}, "shares_within_0.3_eV_of_the_valence_band_top_percent": {"Ir 5d": 93, "Ba 5d": 3, "H 1s": 2, "the rest": 2}, "shares_within_0.3_eV_of_the_conduction_band_bottom_percent": {"Ba 5d": 46, "Ir 5d": 26, "H 1s": 17, "the rest": 10}, "shares_of_the_highest_filled_state_percent": {"Ir 5d": 97, "H 1s": 1, "the rest": 2}, "shares_of_the_lowest_empty_state_percent": {"Ba 5d": 42, "Ir 5d": 28, "H 1s": 20, "the rest": 10}}, "ground_state": {"method": "r²SCAN", "program": "our DFT code", "energy_above_hull_meV_per_atom": 0, "magnetic_order": "none"}, "notes_on_the_results": {"notes": ["The highest energy at which K 3p holds most of the states is −12.19 eV, and the next band begins 0.60 eV above that. The highest energy at which Ba 5p holds most of the states is −11.34 eV, and the next band begins 5.65 eV above that."]}, "run_times": {"this_property": ["Our DFT code, r²SCAN single point with density of states, 2 runs (9 atoms, 6×6×6 k-mesh, 12×12×12 k-mesh for the density of states): 27 s each on 4 vCPUs (Intel Xeon).", "Of these, the runs added for the analysis of the shells (methods run: r²SCAN) used 1.8 vCPU-minutes.", "Of these, the runs added for the analysis of the band edges (methods run: r²SCAN) used 1.8 vCPU-minutes.", "A calculation may also rest on runs that weren't added for it."]}}